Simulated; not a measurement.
{"formula": "Ni9CuSb2", "space_group": "P4/mmm", "property": "plasma frequency and Fermi velocity", "method": {"name": "r²SCAN", "program": "The DFT code and BoltzTraP2 26.3.1", "known_error": "In our tests on 28 metals, its plasma frequencies missed the measured ones by 13% in the median and were mostly too high, most of all in the magnets Fe and FeSn, at 1.7 and 2.6 times the measured."}, "notes": ["BoltzTraP2 interpolated the bands from 889 irreducible k-points. The sums over the Fermi surface are at 300 K, without spin–orbit coupling. The plasma frequency is Drude's, unscreened. All electrons are taken to have one mean free path λ, which isn't calculated. Correlations that make electrons heavier are left out.", "These are the figures of the magnetic order that is given, and can change much with that order.", "The remaining notes are on the crystal's structure and ground state.", "r²SCAN can give a metal moments that are too large, or that the real one lacks, and can choose the wrong order."], "structure": {"cell": {"a": 3.658, "c": 10.723}, "sites": [["Ni", "1a", 0, 0, 0], ["Ni", "2e", 0, 0.5, 0.5], ["Ni", "2g", 0, 0, 0.332], ["Ni", "4i", 0, 0.5, 0.1534], ["Cu", "1c", 0.5, 0.5, 0], ["Sb", "2h", 0.5, 0.5, 0.3225]], "relaxed_in": "r²SCAN", "starting_structure": "a calculated one from the Alexandria database"}, "values": {"plasma_frequency_eV": 2.34, "rms_fermi_velocity_1e5_m_per_s": 2.54, "resistivity_times_mean_free_path_1e-16_ohm_m2": 25.1, "lowest_plasma_frequency_eV": 1.79, "highest_plasma_frequency_eV": 2.57, "resistivity_times_mean_free_path_along_best_axis_1e-16_ohm_m2": 20.8, "resistivity_times_mean_free_path_along_worst_axis_1e-16_ohm_m2": 42.8, "spin_polarisation_of_current_percent": 3}, "ground_state": {"method": "r²SCAN", "program": "dft", "energy_above_hull_meV_per_atom": 36, "magnetic_order": "ferromagnetic"}, "notes_on_the_results": {"notes": ["The plasma frequency is 2.57 eV in the ab plane and 1.79 along c, with a root mean square of 2.34.", "The resistivity times λ is 20.8 × 10⁻¹⁶ Ω m² in the ab plane and 42.8 along c, with a harmonic mean of 25.1.", "The mean plasma frequency is 1.67 eV for the majority spin and 1.63 eV for the minority spin, which add in squares. In these sums the two spins have 0.10 and 0.29 states per eV and atom, with root-mean-square velocities of 3.64 and 2.05 × 10⁵ m/s. With one relaxation time, the current's spin polarisation is 3%, in favour of the majority spin."]}, "run_times": {"this_property": ["r²SCAN single point with band energies, 9 runs (12 atoms, 784 k-points, spin-polarised): from 24 s (bands at 60 k-points) to 52 s (bands at 320 k-points) on 16 vCPUs (AMD EPYC), summing to 5.6 min.", "BoltzTraP2, band interpolation and Boltzmann transport, 4 runs (12 atoms, 20 bands): from 6 s (355 irreducible k-points) to 16 s (889 irreducible k-points) on 4 vCPUs (AMD EPYC), summing to 37 s.", "Together these used 92 vCPU-minutes."]}}